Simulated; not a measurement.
{"material": "P6₃/mmc AlTi₄N₃(0001) on P-3m1 Ti₂O(0001)", "family": "joints between two conductors", "design": {"substrate": "Ti2O", "film": "AlTi4N3", "fit": 1}, "method": "One abrupt interface between two stoichiometric slabs in vacuum, at 0 K, with the film strained to the substrate. Indices are on the axes of each space group's standard setting. Each crystal was relaxed beforehand in r²SCAN+rVV10 in VASP. The learned potential PET-MAD ranked its faces and endings, and with D3 chose the arrangement, and but for magnetic metals and some other magnets set the film's thinning and inner displacements and each slab's far face, which DFT holds as they are. r²SCAN+rVV10 in our DFT code (PAW, 480 eV, dipole correction) relaxed up to 6 Å on each side of the interface, and the same atoms of each slab alone, for up to three pairs of endings. The values are those of the pair with the highest work of separation less the cost of its two cuts, which is the potential's less what the bare slabs gain in DFT.", "check_against_measurements": {"summary": "The works were compared with published values for 30 pairs. The 6 pairs of solid elements, whose values rest on estimated surface energies, were 0.27 J/m² off (root mean square), but the 24 of a metal on a carbide, nitride or boride, mostly measured as liquid drops and then raised by 28% (the median by which the solid metals' calculated surface energies exceed their liquids' measured surface tensions), were 1.3 J/m² too high on average, and their differences hardly beat predicting none (1.15 against 1.26 J/m²). The work functions of 41 faces, nearly all of elements, were 0.31 eV off, and 0.11 eV too low on average. Works between other compounds, and the distance, are unchecked. About a fifth of the library was added after this comparison: most of its magnets, ordered alloys and semimetals, every crystal of over 24 atoms, and those with Pr, Nd or a noble gas.", "properties": {"work of separation": {"bar": "missed, with an error in a change of 1.18 J/m², against a bar of 0.45 and 1.44 for predicting no change", "least_change_taken_as_resolved": "1.45 J/m²"}, "contact potential": {"bar": "missed, with an error in a change of 0.41 eV, against a bar of 0.30 and 0.82 for predicting no change", "least_change_taken_as_resolved": "0.45 eV"}}}, "warnings": ["Nothing tests how far the two crystals would react in time, or whether this interface could be grown. Other faces, endings or oxygen contents can give very different values."], "substrate": {"formula": "Ti2O", "space_group": "P-3m1", "lattice_lengths_A": [2.948, 2.948, 4.814], "face": "(0001)", "cells_in_the_ending": 1, "outer_planes_before_relaxing": "Ti, Ti at 2.2 Å", "on_the_relaxed_bare_face": "each element's outermost atom lies at a depth of 0.0 Å for Ti and 3.5 Å for O", "bare_work_function_eV": 4.71}, "film": {"formula": "AlTi4N3", "space_group": "P6_3/mmc", "lattice_lengths_A": [2.978, 2.978, 23.392], "face": "(0001)", "cells_in_the_ending": 1, "outer_planes_before_relaxing": "Ti, N at 1.2 Å, Ti at 2.4 Å", "on_the_relaxed_bare_face": "each element's outermost atom lies at a depth of 0.0 Å for Ti, 1.1 Å for N and 9.5 Å for Al", "note": "The lattice lengths are the unstrained crystal's, and the bare levels the strained film's.", "bare_work_function_eV": 4.9}, "fit": "1 cell of AlTi₄N₃(0001) on 1 of Ti₂O(0001), with [2-1-10] along [11-20], in 7.5 Å² and 17 atoms; the film is strained by −1.0% and −1.0% in the plane and +0.8% along its normal", "values": {"work_of_separation_J_per_m2": 4.76, "shortest_distance_across_A": 2.92, "contact_potential_eV": 0.19}, "standard_errors": {}, "definitions": {"work_of_separation_J_per_m2": "The energy to part the interface into two relaxed slabs, with the film still strained.", "shortest_distance_across_A": "The shortest distance between an atom of the substrate and one of the film.", "contact_potential_eV": "The film's work function less the substrate's, on the bare faces that join."}, "search": ["the learned potential PET-MAD, with D3's dispersion, relaxed 64 placings of 4 pairs of endings, and has a work of separation of 5.38 J/m² for this one", "Ti₂O ends, before relaxing and in one cell of its face, in Ti, Ti at 2.2 Å", "AlTi₄N₃ ends, before relaxing and in one cell of its face, in Ti, N at 1.2 Å, Ti at 2.4 Å"], "other_endings": ["in the same DFT with AlTi₄N₃ ending in Al, Ti at 2.2 Å, which ranks 0.23 J/m² behind: contact potential −0.70 eV and work of separation 4.57 J/m², with a bare work function of 4.02 eV for AlTi₄N₃ and Al–Ti nearest across (its joined cell's furthest atom, of Al, moved 0.02 Å)", "in the same DFT with Ti₂O ending in O, Ti at 1.3 Å, which ranks 0.62 J/m² behind: contact potential −0.41 eV and work of separation 4.10 J/m², with a bare work function of 5.31 eV for Ti₂O and Ti–O nearest across (its joined cell's furthest atom, of Ti, moved 0.04 Å)"], "bonding": "shortest distance across 2.92 Å (Ti–Ti, the film's atom first); contacts within 1.17 times their covalent radii and 0.7 Å of both atoms' shortest: Ti–Ti 39.9 per nm² at 2.92–2.98 Å", "structure": {"cell_A": [[2.948, 0.0, 0.0], [-1.474, 2.553, 0.0], [0.0, 0.0, 38.4]], "symbols": "O Ti Ti O Ti Ti O Ti Ti Al Ti N Ti N Ti N Ti", "substrate_atoms": 9, "positions_from_the_learned_potential_A": [[-0.0, 0.0, 6.82], [-0.0, 1.7, 7.71], [1.47, 0.85, 10.06], [0.0, 0.0, 11.32], [-0.0, 1.7, 12.61], [1.47, 0.84, 14.84], [1.47, 2.55, 16.14], [0.0, 1.69, 17.41], [1.47, 0.83, 19.68], [-1.46, 2.54, 31.58], [0.01, 1.7, 29.35], [1.49, 0.85, 28.19], [-1.46, 2.55, 26.98], [0.01, 1.69, 25.73], [1.49, 0.84, 24.48], [-1.46, 2.54, 23.26], [0.01, 1.69, 22.09]], "relaxed_positions_A": [[-0.0, 0.0, 6.82], [-0.0, 1.7, 7.71], [1.47, 0.85, 10.06], [0.0, 0.0, 11.32], [0.0, 1.7, 12.61], [1.47, 0.85, 14.83], [1.47, 2.55, 16.13], [-0.01, 1.7, 17.45], [1.45, 0.85, 19.69], [-1.44, 2.54, 31.6], [0.03, 1.69, 29.37], [1.51, 0.84, 28.21], [-1.44, 2.54, 27.0], [0.03, 1.69, 25.75], [1.51, 0.84, 24.49], [-1.44, 2.54, 23.28], [0.04, 1.69, 22.1]], "largest_force_eV_per_A": 0.051}, "run_times": ["structure search with the learned potential PET-MAD and D3 (17 atoms): 98 s on 16 vCPUs (AMD EPYC).", "r²SCAN+rVV10 relaxation of a slab in our DFT code, 7 runs (8 to 17 atoms): 17 to 40 s each on 16 vCPUs (AMD EPYC, Intel Xeon).", "r²SCAN+rVV10 single point of a slab in our DFT code, 7 runs (8 to 17 atoms): 9 to 152 s each on 16 vCPUs (AMD EPYC, Intel Xeon)."]}